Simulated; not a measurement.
{"material": "amorphous Ga₂₁Te₇₉", "family": "selector and phase-change alloys", "design": {"base": "Te", "second": "Ga", "second_percent": 21, "third": null, "third_percent": 0, "fourth": null, "fourth_percent": 0}, "nominal_atomic_percent": {"Ga": 21.0, "Te": 79.0}, "method": "A learned potential (a NEP) made 4 melts of about 100 atoms at 1400 K. The DFT code then cooled them on r²SCAN+rVV10's own forces, from 1200 to 300 K at 14 K/ps under 0.3 GPa, at Γ, with large-core PAW datasets, a cutoff of 300 eV, a smearing of 0.15 eV, steps of 12 fs and a loose convergence of the electrons. It then relaxed the atoms and the volume at 0 K, with its usual datasets. The load was chosen to bring six trial glasses near their measured densities when a learned potential cooled them. So fast a quench leaves more disorder than a real glass has, and the composition may really crystallise or unmix. The DFT code calculated the cells in r²SCAN+rVV10 at Γ, without spin. A cell counts as relaxed if no force is over 0.15 eV/Å. A learned potential proposes how the ions follow a strain or a field, and directions in which it slides are pinned. That can leave one cell's modulus a fifth too high. The moduli are Voigt's averages, an upper bound. Neighbours are counted within 0.4 Å of the sum of their covalent radii but not across four-membered rings, and their means are over the atoms. The mean bond length averages each kind of bond's median. The formation energy is from the elements' crystals, in the same build and at the same cutoff but on their own k-meshes, with no correction. The electrons' responses are plain r²SCAN's. ε∞ and the Born charges are by perturbation theory, on a shifted 2×2×2 mesh. The spectrum is the DFT code's, of independent electrons on a 2×2×2 mesh, with the empty bands raised by HSE06's shift. Tauc's line is fitted where α is 100,000 to 400,000 per cm. The index is at 1550 nm, from that spectrum alone. The index leaves out the defects' absorption, below the Tauc gap or under 0.25 eV in r²SCAN. From that cut up to the foot of the range of Tauc's fit, or to 0.2 eV above the cut if that is higher, ε₂ is capped by a curve of Tauc's form, (1 − cut/E)², which is scaled to meet the spectrum there, so that ε₂ falls to zero with no step. That shape is a choice. The index's standard error holds the cut and the cap still. A nearly gapless cell's index can be a fifth from the others'. The gap between a cell's HSE06 levels is left out where its gap at Γ in r²SCAN+rVV10 is under 0.25 eV, as such a cell may have a lower state with spin.", "check_against_measurements": "None of these values has been checked against measurements.", "density_g_per_cm3": {"mean": 5.445, "standard_error": 0.011, "cells": 4}, "youngs_modulus_gpa": null, "refractive_index": {"mean": 3.889, "standard_error": 0.018, "cells": 4}, "static_dielectric_constant": {"mean": 26.942, "standard_error": 0.818, "cells": 3}, "tauc_gap_ev": {"mean": 0.854, "standard_error": 0.006, "cells": 4}, "mean_coordination": {"mean": 2.808, "standard_error": 0.024, "cells": 4}, "mean_bond_length_angstrom": {"mean": 2.732, "standard_error": 0.005, "cells": 4}, "formation_energy_ev_per_atom": {"mean": -0.098, "standard_error": 0.004, "cells": 4}, "reuss_lower_bound_on_youngs_modulus_gpa": null, "neighbours": {"Ga": {"Ga": {"number": 0.071, "median_distance_angstrom": 2.447}, "Te": {"number": 3.929, "median_distance_angstrom": 2.648}}, "Te": {"Ga": {"number": 1.041, "median_distance_angstrom": 2.648}, "Te": {"number": 1.451, "median_distance_angstrom": 2.856}}}, "spectrum": {"note": "Near and below the gap it includes the defect states that so fast a quench leaves. There one cell's transition can dominate, and so coarse a mesh can exaggerate it. Points that those lowest transitions dominate are left out.", "photon_energy_ev": [0.9, 1.4, 1.9, 2.4, 2.9, 3.4, 3.9], "epsilon_2": [1.356, 6.722, 12.763, 14.947, 14.676, 12.636, 9.941]}, "each_cells_hse06_gap_between_levels_at_gamma_ev": [1.025, 1.078, 0.495, null], "hse06_shift_of_the_spectrum_ev": 0.33, "each_cells_refractive_index": [3.853, 3.911, 3.928, 3.864], "notes_on_the_results": {"why_null": "Values of youngs_modulus_gpa and reuss_lower_bound_on_youngs_modulus_gpa that aren't known to be sound are left out.", "remarks": ["Cell 4 gave no response to a field. Its gap in r²SCAN is under 0.25 eV, at Γ or on a 2×2×2 mesh, which is too narrow for a response to a field.", "HSE06's highest filled and lowest empty levels at Γ may be a defect's.", "HSE06's shift is how much further apart it puts the six levels on each side of the gap, on average, than r²SCAN does.", "Tauc's line is fitted to the cells' mean r²SCAN spectrum of independent electrons, raised by HSE06's shift, where α is 100,000 to 400,000 cm⁻¹.", "The cells that have a spectrum have a mean density of 5.445 g/cm³.", "The index depends on the place and the shape of its cut. With a linear ramp from 0.2 eV below the cut to 0.2 eV above it, in place of the cap, it would be 3.931."]}, "run_times": ["melt and quench on a learned NEP in LAMMPS, and an anneal on PET-MAD-S 1.6, of which only 4 hot melts are used here, 6 runs (97 to 104 atoms): 802 to 1,197 s each on 4 vCPUs (AMD EPYC).", "r²SCAN+rVV10 dynamics in the DFT code, for one of a quench's four stages, 16 runs (97 to 104 atoms): 160 to 202 s each on one H100.", "r²SCAN+rVV10 relaxation, 4 runs (97 to 104 atoms): 118 to 466 s each on 8 vCPUs (AMD EPYC, Intel Xeon).", "r²SCAN optical spectrum and HSE06 levels in the DFT code, 4 runs (97 to 104 atoms): 131 to 295 s each on 16 vCPUs (AMD EPYC, Intel Xeon).", "r²SCAN+rVV10 elastic constants in the DFT code, with the ions' moves proposed by the learned potential PET-MAD-S 1.6, 4 runs (97 to 104 atoms): 211 to 283 s each on 16 vCPUs (AMD EPYC, Intel Xeon).", "r²SCAN response to a field in the DFT code, 3 runs (97 to 104 atoms): 24 to 29 s each on one H100.", "r²SCAN+rVV10 force constants in the DFT code, along moves proposed by the learned potential PET-MAD-S 1.6, 3 runs (97 to 104 atoms): 123 to 371 s each on 16 vCPUs (AMD EPYC, Intel Xeon)."]}